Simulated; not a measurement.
{"formula": "EuRu4Sb12", "space_group": "Im-3", "property": "sound speeds, the Debye temperature, and rough estimates of the thermal conductivity", "method": {"name": "Christoffel's equation for sound, starting from the crystal as relaxed in LAK", "program": "VASP 6.6.1", "in_general": "The elastic constants, from strained cells in the ground state's own method, give the speeds and the Debye temperature. Cahill's model gives the conductivity of a glass, and Slack's formula a rough one for the crystal, with no scattering calculated and the anharmonicity guessed from Poisson's ratio. In our test on 51 measured crystals, with r²SCAN's elastic constants, Slack's was typically off by a factor of 2.6, either way. The ground state's own program gives the stresses. Our own scripts fit the elastic constants to them, and apply the published formulas."}, "structure": {"cell": {"a": 9.51}, "sites": [["Eu", "2a", 0, 0, 0], ["Ru", "8c", 0.25, 0.25, 0.25], ["Sb", "24g", 0, 0.1574, 0.3414]], "relaxed_in": "LAK", "starting_structure": "a calculated one from the Materials Project"}, "values": {"longitudinal_sound_speed_of_a_polycrystal_in_km/s": null, "shear_sound_speed_of_a_polycrystal_in_km/s": null, "Debye_mean_of_the_sound_speeds_in_km/s": null, "highest_sound_speed_in_any_direction_in_km/s": null, "lowest_sound_speed_in_any_direction_in_km/s": null, "acoustic_impedance_of_a_polycrystal_in_MRayl": null, "Debye_temperature_from_the_elastic_constants_in_K": null, "least_lattice_thermal_conductivity_at_300_K_by_Cahill's_model_in_W/(m_K)": null, "lattice_thermal_conductivity_at_300_K_by_Slack's_formula_in_W/(m_K)": null}, "notes_on_the_results": {"notes": ["Sound, from the elastic constants by VASP's LAK: not settled, since a strained cell's calculation failed."]}, "run_times": {"this_calculation": ["The learned potential PET-OMat, finite-difference Hessian to precondition DFT's relaxation (17 atoms): 17 s on 4 vCPUs (AMD EPYC).", "VASP, LAK relaxation in a fixed cell for the elastic constants, unfinished (17 atoms, 7×7×7 k-mesh, spin-polarised): 5.0 h on 32 vCPUs (AMD EPYC).", "Together these used 160 vCPU-hours."]}}